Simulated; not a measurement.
{"formula": "Rb2GeF6", "space_group": "Fm-3m", "property": "effective masses", "method": {"name": "r²SCAN without spin–orbit coupling or phonons, as the bare bands' conductivity masses, averaged over each edge's carriers at 300 K", "program": "The DFT code and BoltzTraP2 26.3.1", "known_error": "We have no test on bands as narrow as its holes', whose masses depend strongly on the functional, and whose real carriers often hop as small polarons, while in our tests the electrons' masses of 12 semiconductors were 8% off HSE06's."}, "notes": ["The distance to the next band is the least at one k-point, among the states within 0.1 eV of the edge.", "The remaining notes are on the crystal's structure and ground state.", "The gap of a halide in r²SCAN is typically 25 to 35% too narrow, by our tests."], "values": {"electron_mass_mₑ": 0.63, "electron_density_of_states_mass_mₑ": 0.63, "effective_density_of_conduction_states_at_300_K_per_cm3": 1.2e+19, "conduction_bottom_at": "Γ", "distance_to_the_next_conduction_band_eV": 3.41, "hole_mass_mₑ": 15, "hole_density_of_states_mass_mₑ": 31, "effective_density_of_valence_states_at_300_K_per_cm3": 4.3e+21, "valence_top_at": "Γ", "distance_to_the_next_valence_band_eV": 0.0}, "structure": {"cell": {"a": 8.508}, "sites": [["Rb", "8c", 0.25, 0.25, 0.25], ["Ge", "4a", 0, 0, 0], ["F", "24e", 0.2122, 0, 0]], "relaxed_in": "r²SCAN", "starting_structure": "a calculated one from the Materials Project"}, "ground_state": {"method": "r²SCAN", "program": "dft", "energy_above_hull_meV_per_atom": 0, "magnetic_order": "none"}, "notes_on_the_results": {"notes": ["Three bands meet at the valence top, to within 5 meV."]}, "run_times": {"this_property": ["r²SCAN single point with band energies, 3 runs (9 atoms, 4×4×4 k-mesh): from 6 s (bands at 20 k-points) to 11 s (bands at 79 k-points) on 4 vCPUs (AMD EPYC), summing to 24 s.", "r²SCAN single point with band energies, 2 runs (9 atoms, 4×4×4 k-mesh, bands at 320 k-points): 7 s each on 16 vCPUs (AMD EPYC).", "BoltzTraP2, band interpolation and Boltzmann transport (9 atoms, 4 bands, 102 irreducible k-points): 6 s on 4 vCPUs (AMD EPYC).", "Together these used 5.7 vCPU-minutes."]}}